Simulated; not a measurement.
{"material": "amorphous Al₀.₆Y₀.₄O₁.₅ on Si", "family": "amorphous insulators on silicon, germanium and other cubic channels", "design": {"channel": "Si", "host": "Al", "guest": "Y", "share": 0.4, "nitrogen": 0}, "what": "one periodic stack of amorphous Al₀.₆Y₀.₄O₁.₅ and Si(001), with two interfaces", "formula": "Al30Y20O91Si88", "method": "A stack is periodic, with two abrupt interfaces on Si(001), and has no native oxide, interlayer, hydrogen or fixed charge. The insulator has just enough extra anions to take the electrons of the faces' cut bonds. The insulator was melted and quenched between the faces by the learned potential PET-MAD, with every mass set to 25 u, under restraints that keep the channel whole, its back bonds free of anions, the anions apart and the film unpolarised. Then r²SCAN relaxed it for up to about eight steps at one k-point, with the channel's inner planes held, and lined up the two sides by the potentials at their atoms. The insulator's edges are medians over 6 cells of the glass alone, which PET-MAD quenched and r²SCAN relaxed. They are from PBE0 with 1/ε∞ of exact exchange, in one snapshot of PET-MAD's zero-point and 300 K vibrations. The channel's edges are HSE06's at r²SCAN's lattice, with the valence edge raised as spin–orbit coupling raises r²SCAN's. The code is our DFT code, but for the channel's lattice and spin–orbit shift and the glass's ε∞, which are VASP's.", "check_against_measurements": {"summary": "This method failed its check, against internal photoemission from one group on 12 channels and photoemission from seven groups on silicon. Between channels, a change in the insulator's conduction edge over the channel's valence edge was 0.68 eV off (root mean square), where 0.5 was allowed and predicting no change gives 0.70. A change of insulator was 0.69 eV off for electrons, against 0.64, and 0.87 for holes, against 0.92. Without silica, both were about twice as far off as predicting no change. Against internal photoemission, the conduction edges of insulators other than silica lay 0.5 eV too low on silicon, on average, and 0.5 eV too high on germanium. Barriers for holes were 0.7 eV too high on average, and Al₂O₃'s and HfO₂'s on silicon 0.9 to 2.3 eV too high. Nine of the alloy channels weren't compared, SiGe among them. The channel's gap, which the barrier for electrons subtracts, is unchecked, as are the density, the permittivity and the bonds.", "properties": {}}, "caveats": ["The potential feels no long-range field, and it sets where the ions near the interface end up, and so the interface's dipole. Melting eight pairs again in r²SCAN moved their mean barriers by up to 0.7 eV, and the standard errors leave that out.", "A stack has a gap if r²SCAN gives it over 0.3 eV at its one k-point. The others are averaged in, and the mean is unsound if they are the majority.", "By our own rule, a cell is partly crystallised if its cations' strongest Bragg peak is over half a perfect crystal's. Glassy ones have 0.15 to 0.4 of it, and some lie between.", "The hybrid's gaps of these glasses can miss those of real films by about 2 eV either way. Silica's is 9.9 eV against a measured 8.9 (Afanas'ev and Stesmans, 2000)."], "why_null": "On silicon, melts by this potential put the conduction edges of Al₂O₃, AlN and ZrO₂ 0.9 to 1.7 eV below those from internal photoemission, so such melts' barriers are left null where the cations are mostly Al or mostly Zr.", "against_photoemission": "This very pair wasn't compared. In the check's Al₂O₃ on Si, the insulator's conduction edge over the channel's valence edge is 1.37 eV below the median of 4 series of measurements (whose values span 0.6 eV), and the barrier for holes is 1.87 eV above the median of 6 series of measurements (whose values span 1.0 eV). This design may miss by another amount.", "this_stack": {"electron_barrier_ev": null, "hole_barrier_ev": null, "r2scan_gap_at_one_k_point_ev": 1.143}, "mean_of_all_stacks": {"electron_barrier_ev": null, "hole_barrier_ev": null, "percent_with_a_gap": 90.0}, "partly_crystallised": false, "strongest_bragg_peak_of_the_cations": 0.349, "mean_atom_of_the_channel_faces": {"bonds_to_insulator_anions": 2.0, "bonds_to_insulator_cations": 0.0, "bonds_along_the_face": 0.0, "share_with_under_four_bonds": 0.0}, "largest_force_left_ev_angstrom": 0.087, "quench_ps": 13.8, "structure_from_learned_potential": {"lattice_angstrom": [[10.88, 0.0, 0.0], [0.0, 10.88, 0.0], [0.0, 0.0, 31.249]], "sites_fractional": [["Si", 0.0207, 0.0206, 0.4365], ["Si", 0.2293, 0.2254, 0.4356], ["Si", 0.0198, 0.5017, 0.4382], ["Si", 0.225, 0.7155, 0.4392], ["Si", 0.5383, 0.0177, 0.4426], ["Si", 0.7338, 0.2383, 0.4459], ["Si", 0.5277, 0.5293, 0.4323], ["Si", 0.739, 0.7298, 0.4294], ["Si", 0.1269, 0.3687, 0.3911], ["Si", 0.3835, 0.1186, 0.3976], ["Si", 0.1264, 0.8701, 0.3957], ["Si", 0.374, 0.6272, 0.3923], ["Si", 0.6334, 0.3751, 0.395], ["Si", 0.8749, 0.1321, 0.3964], ["Si", 0.6332, 0.8831, 0.3913], ["Si", 0.8817, 0.6131, 0.3925], ["Si", 0.9961, 0.2508, 0.3487], ["Si", 0.2545, 0.9966, 0.3513], ["Si", 0.0005, 0.7501, 0.3497], ["Si", 0.2514, 0.499, 0.3485], ["Si", 0.5008, 0.2502, 0.3513], ["Si", 0.7569, 0.0069, 0.3487], ["Si", 0.4999, 0.7554, 0.3492], ["Si", 0.7523, 0.496, 0.3484], ["Si", 0.125, 0.125, 0.3046], ["Si", 0.375, 0.375, 0.3046], ["Si", 0.125, 0.625, 0.3046], ["Si", 0.375, 0.875, 0.3046], ["Si", 0.625, 0.125, 0.3046], ["Si", 0.875, 0.375, 0.3046], ["Si", 0.625, 0.625, 0.3046], ["Si", 0.875, 0.875, 0.3046], ["Si", 0.0, 0.0, 0.2611], ["Si", 0.25, 0.25, 0.2611], ["Si", 0.0, 0.5, 0.2611], ["Si", 0.25, 0.75, 0.2611], ["Si", 0.5, 0.0, 0.2611], ["Si", 0.75, 0.25, 0.2611], ["Si", 0.5, 0.5, 0.2611], ["Si", 0.75, 0.75, 0.2611], ["Si", 0.125, 0.375, 0.2176], ["Si", 0.375, 0.125, 0.2176], ["Si", 0.125, 0.875, 0.2176], ["Si", 0.375, 0.625, 0.2176], ["Si", 0.625, 0.375, 0.2176], ["Si", 0.875, 0.125, 0.2176], ["Si", 0.625, 0.875, 0.2176], ["Si", 0.875, 0.625, 0.2176], ["Si", 0.0, 0.25, 0.1741], ["Si", 0.25, 0.0, 0.1741], ["Si", 0.0, 0.75, 0.1741], ["Si", 0.25, 0.5, 0.1741], ["Si", 0.5, 0.25, 0.1741], ["Si", 0.75, 0.0, 0.1741], ["Si", 0.5, 0.75, 0.1741], ["Si", 0.75, 0.5, 0.1741], ["Si", 0.125, 0.125, 0.1306], ["Si", 0.375, 0.375, 0.1306], ["Si", 0.125, 0.625, 0.1306], ["Si", 0.375, 0.875, 0.1306], ["Si", 0.625, 0.125, 0.1306], ["Si", 0.875, 0.375, 0.1306], ["Si", 0.625, 0.625, 0.1306], ["Si", 0.875, 0.875, 0.1306], ["Si", 0.9932, 0.0082, 0.0889], ["Si", 0.2588, 0.2464, 0.0857], ["Si", 0.0012, 0.5001, 0.0865], ["Si", 0.249, 0.7536, 0.0865], ["Si", 0.4991, 0.0007, 0.0832], ["Si", 0.7514, 0.249, 0.0861], ["Si", 0.4983, 0.5035, 0.0873], ["Si", 0.7515, 0.7484, 0.0877], ["Si", 0.1354, 0.3794, 0.045], ["Si", 0.3838, 0.131, 0.0352], ["Si", 0.1246, 0.8926, 0.0477], ["Si", 0.3758, 0.631, 0.0424], ["Si", 0.6317, 0.3827, 0.0451], ["Si", 0.8757, 0.1272, 0.0406], ["Si", 0.6305, 0.8699, 0.0425], ["Si", 0.882, 0.6319, 0.0432], ["Si", 0.0294, 0.2406, 0.003], ["Si", 0.2229, 0.0233, 0.9978], ["Si", 0.9886, 0.7856, 0.0045], ["Si", 0.2692, 0.4893, 0.9986], ["Si", 0.4946, 0.2964, 0.9959], ["Si", 0.7673, 0.9785, 0.998], ["Si", 0.5266, 0.7253, 0.9985], ["Si", 0.743, 0.52, 0.001], ["O", 0.8209, 0.9753, 0.7831], ["Al", 0.6963, 0.5304, 0.5763], ["O", 0.3592, 0.8123, 0.8762], ["O", 0.7554, 0.8965, 0.5455], ["Y", 0.9178, 0.7771, 0.9085], ["O", 0.4043, 0.8689, 0.6371], ["Y", 0.2247, 0.9026, 0.8307], ["Al", 0.3724, 0.0067, 0.6672], ["Al", 0.8741, 0.392, 0.5281], ["O", 0.0356, 0.0262, 0.5717], ["O", 0.7667, 0.0568, 0.6913], ["O", 0.055, 0.064, 0.6758], ["O", 0.9838, 0.7827, 0.5451], ["O", 0.2459, 0.2672, 0.5778], ["Al", 0.8534, 0.2846, 0.8402], ["Y", 0.0696, 0.1885, 0.603], ["Al", 0.3833, 0.8688, 0.7497], ["O", 0.2505, 0.9402, 0.957], ["O", 0.5656, 0.3087, 0.9505], ["Al", 0.1198, 0.9209, 0.6893], ["O", 0.315, 0.7638, 0.7852], ["O", 0.1651, 0.4295, 0.6555], ["O", 0.2954, 0.218, 0.7506], ["O", 0.3168, 0.5395, 0.5381], ["Al", 0.3281, 0.5019, 0.6629], ["O", 0.9177, 0.1354, 0.8318], ["Y", 0.5477, 0.8853, 0.8938], ["Al", 0.2903, 0.4525, 0.9015], ["Al", 0.7541, 0.6063, 0.7307], ["O", 0.2137, 0.5061, 0.853], ["O", 0.9427, 0.9793, 0.8939], ["Y", 0.2561, 0.7557, 0.932], ["Al", 0.7824, 0.9472, 0.599], ["O", 0.7133, 0.7124, 0.8996], ["Y", 0.9414, 0.7843, 0.7757], ["Al", 0.6443, 0.0955, 0.646], ["O", 0.2092, 0.0801, 0.8653], ["O", 0.9938, 0.3177, 0.9606], ["O", 0.5557, 0.2045, 0.7632], ["O", 0.1222, 0.6072, 0.4524], ["O", 0.7959, 0.4723, 0.9535], ["O", 0.7613, 0.1086, 0.6011], ["O", 0.9745, 0.6288, 0.628], ["Al", 0.4684, 0.5375, 0.7309], ["O", 0.4896, 0.3431, 0.5528], ["Al", 0.9093, 0.1302, 0.6897], ["O", 0.277, 0.9273, 0.7089], ["O", 0.3763, 0.3873, 0.9916], ["O", 0.9949, 0.3248, 0.558], ["Y", 0.5802, 0.7583, 0.6625], ["Y", 0.1726, 0.3844, 0.5277], ["Al", 0.8373, 0.9784, 0.8469], ["Al", 0.4649, 0.4857, 0.5289], ["O", 0.2187, 0.7983, 0.5688], ["O", 0.2347, 0.5358, 0.9495], ["Y", 0.2726, 0.3935, 0.789], ["O", 0.7465, 0.3733, 0.5753], ["O", 0.513, 0.9334, 0.4845], ["Al", 0.9119, 0.7543, 0.6636], ["O", 0.0592, 0.7404, 0.9619], ["Y", 0.1421, 0.2603, 0.7039], ["O", 0.2982, 0.1524, 0.6617], ["Al", 0.9594, 0.4657, 0.7676], ["O", 0.0086, 0.8102, 0.7064], ["O", 0.6948, 0.0314, 0.9575], ["O", 0.4455, 0.5076, 0.7862], ["O", 0.6923, 0.0103, 0.8665], ["O", 0.1172, 0.1284, 0.9807], ["O", 0.7737, 0.7263, 0.6927], ["Y", 0.7848, 0.3974, 0.6562], ["O", 0.6428, 0.5531, 0.8412], ["O", 0.9065, 0.8602, 0.6204], ["O", 0.8785, 0.5072, 0.72], ["O", 0.6192, 0.6481, 0.4494], ["O", 0.4372, 0.6223, 0.6854], ["Al", 0.4098, 0.1549, 0.7836], ["O", 0.9802, 0.4414, 0.4841], ["O", 0.0114, 0.5959, 0.8007], ["O", 0.2683, 0.2991, 0.4773], ["O", 0.2581, 0.6299, 0.6328], ["Al", 0.9347, 0.4291, 0.9244], ["O", 0.628, 0.502, 0.7303], ["O", 0.6933, 0.5736, 0.6293], ["Y", 0.6423, 0.0086, 0.7445], ["O", 0.1449, 0.8629, 0.6378], ["Y", 0.6308, 0.3923, 0.7984], ["O", 0.8739, 0.8721, 0.9831], ["Al", 0.0778, 0.5985, 0.853], ["O", 0.6308, 0.1314, 0.4616], ["Al", 0.9562, 0.64, 0.5687], ["Al", 0.958, 0.0688, 0.7815], ["Al", 0.3376, 0.1753, 0.8774], ["Al", 0.2273, 0.6729, 0.5343], ["O", 0.3865, 0.2504, 0.829], ["Al", 0.0634, 0.8793, 0.587], ["Y", 0.6246, 0.527, 0.9096], ["O", 0.6521, 0.9196, 0.6302], ["O", 0.5316, 0.8403, 0.7281], ["Y", 0.6359, 0.1642, 0.907], ["O", 0.8435, 0.3824, 0.7962], ["O", 0.0975, 0.3892, 0.7577], ["O", 0.1034, 0.5706, 0.5633], ["O", 0.8538, 0.8084, 0.8416], ["O", 0.3506, 0.4291, 0.7166], ["O", 0.4152, 0.3881, 0.6367], ["O", 0.655, 0.2615, 0.6675], ["Al", 0.1199, 0.5506, 0.6228], ["O", 0.5172, 0.06, 0.6868], ["O", 0.1274, 0.12, 0.4497], ["Y", 0.6066, 0.7842, 0.5135], ["O", 0.4854, 0.4655, 0.4753], ["O", 0.0651, 0.9487, 0.7884], ["O", 0.6988, 0.298, 0.8583], ["O", 0.4024, 0.9956, 0.7864], ["O", 0.4303, 0.5325, 0.894], ["O", 0.7658, 0.6783, 0.78], ["O", 0.5767, 0.7911, 0.8328], ["Y", 0.647, 0.2103, 0.5535], ["Al", 0.4004, 0.2765, 0.5956], ["O", 0.9432, 0.266, 0.6596], ["O", 0.2728, 0.7471, 0.4869], ["Y", 0.0554, 0.1449, 0.9018], ["O", 0.9453, 0.3173, 0.8838], ["O", 0.967, 0.1727, 0.7407], ["O", 0.8366, 0.5598, 0.5459], ["O", 0.1146, 0.7518, 0.8703], ["O", 0.5747, 0.5997, 0.547], ["O", 0.468, 0.7738, 0.9542], ["O", 0.7859, 0.7774, 0.4771], ["Y", 0.4633, 0.2601, 0.6911], ["Al", 0.715, 0.7065, 0.8358], ["Y", 0.4295, 0.6597, 0.8331], ["O", 0.626, 0.611, 0.9842], ["Al", 0.8833, 0.8673, 0.5111], ["O", 0.9558, 0.9697, 0.479], ["O", 0.4598, 0.0845, 0.8966], ["O", 0.9752, 0.563, 0.8964], ["Al", 0.2778, 0.7864, 0.6209], ["O", 0.5152, 0.1584, 0.6059], ["O", 0.2645, 0.2948, 0.9059], ["O", 0.7738, 0.2934, 0.4939]]}, "structure_after_r2scan": {"lattice_angstrom": [[10.88, 0.0, 0.0], [0.0, 10.88, 0.0], [0.0, 0.0, 31.249]], "sites_fractional": [["Si", 0.0161, 0.0187, 0.4358], ["Si", 0.2245, 0.2236, 0.4348], ["Si", 0.0138, 0.4986, 0.4366], ["Si", 0.2193, 0.7131, 0.4386], ["Si", 0.5344, 0.0113, 0.4399], ["Si", 0.7268, 0.2341, 0.4427], ["Si", 0.5231, 0.5258, 0.4308], ["Si", 0.7358, 0.7275, 0.4278], ["Si", 0.124, 0.3666, 0.3904], ["Si", 0.3794, 0.1159, 0.3974], ["Si", 0.1232, 0.869, 0.3955], ["Si", 0.3696, 0.6259, 0.3922], ["Si", 0.629, 0.3732, 0.3935], ["Si", 0.8719, 0.1302, 0.3956], ["Si", 0.6313, 0.8801, 0.3895], ["Si", 0.8784, 0.6111, 0.3914], ["Si", 0.9943, 0.2488, 0.348], ["Si", 0.2517, 0.9953, 0.3508], ["Si", 0.9992, 0.7487, 0.3493], ["Si", 0.2488, 0.4973, 0.3482], ["Si", 0.4975, 0.2471, 0.3506], ["Si", 0.7555, 0.0054, 0.3478], ["Si", 0.4974, 0.7525, 0.3485], ["Si", 0.7495, 0.4942, 0.3475], ["Si", 0.125, 0.125, 0.3046], ["Si", 0.375, 0.375, 0.3046], ["Si", 0.125, 0.625, 0.3046], ["Si", 0.375, 0.875, 0.3046], ["Si", 0.625, 0.125, 0.3046], ["Si", 0.875, 0.375, 0.3046], ["Si", 0.625, 0.625, 0.3046], ["Si", 0.875, 0.875, 0.3046], ["Si", 0.0, 0.0, 0.2611], ["Si", 0.25, 0.25, 0.2611], ["Si", 0.0, 0.5, 0.2611], ["Si", 0.25, 0.75, 0.2611], ["Si", 0.5, 0.0, 0.2611], ["Si", 0.75, 0.25, 0.2611], ["Si", 0.5, 0.5, 0.2611], ["Si", 0.75, 0.75, 0.2611], ["Si", 0.125, 0.375, 0.2176], ["Si", 0.375, 0.125, 0.2176], ["Si", 0.125, 0.875, 0.2176], ["Si", 0.375, 0.625, 0.2176], ["Si", 0.625, 0.375, 0.2176], ["Si", 0.875, 0.125, 0.2176], ["Si", 0.625, 0.875, 0.2176], ["Si", 0.875, 0.625, 0.2176], ["Si", 0.0, 0.25, 0.1741], ["Si", 0.25, 0.0, 0.1741], ["Si", 0.0, 0.75, 0.1741], ["Si", 0.25, 0.5, 0.1741], ["Si", 0.5, 0.25, 0.1741], ["Si", 0.75, 0.0, 0.1741], ["Si", 0.5, 0.75, 0.1741], ["Si", 0.75, 0.5, 0.1741], ["Si", 0.125, 0.125, 0.1306], ["Si", 0.375, 0.375, 0.1306], ["Si", 0.125, 0.625, 0.1306], ["Si", 0.375, 0.875, 0.1306], ["Si", 0.625, 0.125, 0.1306], ["Si", 0.875, 0.375, 0.1306], ["Si", 0.625, 0.625, 0.1306], ["Si", 0.875, 0.875, 0.1306], ["Si", 0.9932, 0.0076, 0.0886], ["Si", 0.2582, 0.2465, 0.0855], ["Si", 0.0003, 0.4999, 0.0864], ["Si", 0.2481, 0.7538, 0.0865], ["Si", 0.4981, 0.0005, 0.0832], ["Si", 0.7508, 0.2489, 0.0862], ["Si", 0.4975, 0.5034, 0.0872], ["Si", 0.7502, 0.7484, 0.0874], ["Si", 0.1321, 0.3774, 0.0446], ["Si", 0.3817, 0.13, 0.0346], ["Si", 0.1229, 0.8903, 0.0472], ["Si", 0.3722, 0.6294, 0.042], ["Si", 0.6294, 0.3812, 0.045], ["Si", 0.8733, 0.1253, 0.0403], ["Si", 0.6265, 0.868, 0.042], ["Si", 0.8797, 0.6302, 0.0426], ["Si", 0.0272, 0.2371, 0.0026], ["Si", 0.2207, 0.0205, 0.9974], ["Si", 0.9851, 0.7845, 0.0041], ["Si", 0.2659, 0.4863, 0.9984], ["Si", 0.4914, 0.2962, 0.996], ["Si", 0.764, 0.9757, 0.9981], ["Si", 0.5227, 0.7222, 0.9979], ["Si", 0.7384, 0.5188, 0.0008], ["O", 0.8072, 0.9694, 0.782], ["Al", 0.6826, 0.522, 0.5745], ["O", 0.347, 0.8077, 0.8757], ["O", 0.7436, 0.8912, 0.5441], ["Y", 0.9095, 0.7714, 0.9081], ["O", 0.3866, 0.8619, 0.637], ["Y", 0.2104, 0.8975, 0.8316], ["Al", 0.3559, 0.9989, 0.6673], ["Al", 0.8579, 0.3862, 0.5255], ["O", 0.0114, 0.0176, 0.5707], ["O", 0.7503, 0.0522, 0.6901], ["O", 0.0374, 0.0588, 0.6744], ["O", 0.9698, 0.7755, 0.5446], ["O", 0.2262, 0.2564, 0.577], ["Al", 0.84, 0.2791, 0.8399], ["Y", 0.0449, 0.1825, 0.6012], ["Al", 0.3662, 0.864, 0.7503], ["O", 0.2483, 0.9382, 0.9561], ["O", 0.5618, 0.3061, 0.9501], ["Al", 0.1018, 0.9158, 0.689], ["O", 0.2998, 0.7585, 0.7856], ["O", 0.1496, 0.4225, 0.6553], ["O", 0.2832, 0.2138, 0.7498], ["O", 0.3018, 0.533, 0.5357], ["Al", 0.3128, 0.4946, 0.6622], ["O", 0.9031, 0.1301, 0.8308], ["Y", 0.5342, 0.8831, 0.8932], ["Al", 0.2811, 0.449, 0.9017], ["Al", 0.7406, 0.6027, 0.7314], ["O", 0.2055, 0.5018, 0.8525], ["O", 0.9353, 0.974, 0.8928], ["Y", 0.25, 0.7519, 0.933], ["Al", 0.7669, 0.9418, 0.5978], ["O", 0.7078, 0.7027, 0.8983], ["Y", 0.9308, 0.7782, 0.7764], ["Al", 0.6278, 0.0902, 0.6447], ["O", 0.1982, 0.0778, 0.8648], ["O", 0.9894, 0.3103, 0.9593], ["O", 0.5419, 0.1977, 0.7624], ["O", 0.1149, 0.6054, 0.4503], ["O", 0.7899, 0.4678, 0.9535], ["O", 0.7439, 0.103, 0.5995], ["O", 0.9594, 0.6233, 0.6274], ["Al", 0.4562, 0.53, 0.7297], ["O", 0.4688, 0.334, 0.5507], ["Al", 0.8925, 0.1256, 0.6889], ["O", 0.2596, 0.9213, 0.7089], ["O", 0.3741, 0.3872, 0.989], ["O", 0.9776, 0.3177, 0.5554], ["Y", 0.5636, 0.7553, 0.6626], ["Y", 0.1573, 0.3769, 0.5269], ["Al", 0.8263, 0.9736, 0.847], ["Al", 0.4501, 0.4783, 0.5272], ["O", 0.2005, 0.7904, 0.5687], ["O", 0.2265, 0.5327, 0.9495], ["Y", 0.2596, 0.3888, 0.7885], ["O", 0.7279, 0.3656, 0.5702], ["O", 0.5099, 0.9262, 0.4817], ["Al", 0.8946, 0.7471, 0.6633], ["O", 0.0538, 0.7391, 0.9608], ["Y", 0.1283, 0.2533, 0.7034], ["O", 0.2833, 0.145, 0.6616], ["Al", 0.9471, 0.4602, 0.7678], ["O", 0.9915, 0.8039, 0.7057], ["O", 0.6923, 0.0287, 0.9572], ["O", 0.4328, 0.5024, 0.785], ["O", 0.6815, 0.005, 0.8666], ["O", 0.1145, 0.1249, 0.9801], ["O", 0.7558, 0.7194, 0.6919], ["Y", 0.7655, 0.3957, 0.6596], ["O", 0.6279, 0.5481, 0.8404], ["O", 0.8887, 0.8521, 0.62], ["O", 0.8665, 0.5051, 0.7205], ["O", 0.6155, 0.6448, 0.447], ["O", 0.4262, 0.6129, 0.6835], ["Al", 0.3959, 0.1502, 0.7833], ["O", 0.9705, 0.4383, 0.4821], ["O", 0.0003, 0.5888, 0.8007], ["O", 0.2602, 0.3004, 0.4763], ["O", 0.2417, 0.6232, 0.6327], ["Al", 0.9264, 0.4225, 0.9243], ["O", 0.6167, 0.4957, 0.7295], ["O", 0.6825, 0.5633, 0.6275], ["Y", 0.6281, 0.0039, 0.744], ["O", 0.1285, 0.8595, 0.6374], ["Y", 0.6161, 0.3863, 0.7984], ["O", 0.8701, 0.87, 0.9825], ["Al", 0.0683, 0.5924, 0.8528], ["O", 0.6247, 0.1266, 0.4578], ["Al", 0.9414, 0.6328, 0.5681], ["Al", 0.9432, 0.0631, 0.7805], ["Al", 0.3269, 0.1723, 0.8771], ["Al", 0.2136, 0.667, 0.5336], ["O", 0.3738, 0.247, 0.8283], ["Al", 0.045, 0.8724, 0.5871], ["Y", 0.6164, 0.5198, 0.9094], ["O", 0.6357, 0.9143, 0.6286], ["O", 0.5135, 0.8361, 0.7276], ["Y", 0.6285, 0.1592, 0.9075], ["O", 0.8305, 0.3761, 0.7955], ["O", 0.0846, 0.383, 0.7572], ["O", 0.0889, 0.5628, 0.5633], ["O", 0.8421, 0.8049, 0.8412], ["O", 0.336, 0.4243, 0.7157], ["O", 0.3963, 0.3795, 0.6354], ["O", 0.6367, 0.2564, 0.6666], ["Al", 0.1037, 0.5434, 0.6226], ["O", 0.5017, 0.0529, 0.6857], ["O", 0.1217, 0.1193, 0.4491], ["Y", 0.5999, 0.7756, 0.5112], ["O", 0.481, 0.4621, 0.4739], ["O", 0.0515, 0.944, 0.7877], ["O", 0.6857, 0.2935, 0.8579], ["O", 0.386, 0.9912, 0.7863], ["O", 0.4216, 0.527, 0.8937], ["O", 0.7538, 0.6747, 0.7803], ["O", 0.5645, 0.7858, 0.833], ["Y", 0.6286, 0.2035, 0.5515], ["Al", 0.3816, 0.2679, 0.5945], ["O", 0.9222, 0.2614, 0.6584], ["O", 0.2635, 0.7433, 0.4869], ["Y", 0.0447, 0.1401, 0.9024], ["O", 0.9314, 0.3104, 0.8836], ["O", 0.952, 0.1669, 0.7397], ["O", 0.8229, 0.5538, 0.5442], ["O", 0.1015, 0.7466, 0.8688], ["O", 0.5607, 0.5922, 0.5455], ["O", 0.4632, 0.769, 0.9532], ["O", 0.7809, 0.7754, 0.4754], ["Y", 0.4459, 0.2524, 0.6903], ["Al", 0.7034, 0.7014, 0.8365], ["Y", 0.4182, 0.6534, 0.8333], ["O", 0.6216, 0.6085, 0.9831], ["Al", 0.8745, 0.8662, 0.5105], ["O", 0.9498, 0.9656, 0.4779], ["O", 0.4505, 0.0825, 0.8958], ["O", 0.9674, 0.5555, 0.896], ["Al", 0.2597, 0.78, 0.6208], ["O", 0.4989, 0.1521, 0.6045], ["O", 0.2551, 0.2916, 0.9055], ["O", 0.7643, 0.2886, 0.4904]]}, "definitions": "The barrier for holes is the channel's valence edge less the insulator's, and that for electrons is the insulator's conduction edge less the channel's. By our own rule, the glass's valence edge passes over one filled level for every 20 anions, which in oxides usually puts it 0.2 to 0.7 eV under the highest, and with nitrogen can put it further. Its conduction edge passes over up to as many empty levels that are spread over fewer than ten atoms.", "run_times": ["r²SCAN and HSE06 on the channel's crystal in our DFT code (8 atoms): 26 s on 16 vCPUs (Intel Xeon).", "melt, quench and vibrations of the glass with PET-MAD, 6 runs (110 atoms): 780 to 2,327 s each on 4 vCPUs (AMD EPYC, Intel Xeon).", "r²SCAN relaxation of the glass in our DFT code, 6 runs (110 atoms): 88 to 298 s each on 16 vCPUs (AMD EPYC, Intel Xeon).", "levels of the glass in our DFT code, once with HSE06 and twice with dielectric-dependent PBE0, 6 runs (110 atoms): 151 to 569 s each on 16 vCPUs (AMD EPYC).", "melt and quench of the insulator on the channel with PET-MAD, 10 runs (229 atoms): 846 to 1,497 s each on 16 vCPUs (AMD EPYC, Intel Xeon).", "r²SCAN relaxation of the stack in our DFT code, 10 runs (229 atoms): 102 to 532 s each on 16 vCPUs (AMD EPYC, Intel Xeon)."]}